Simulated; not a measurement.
{"formula": "CaMgP", "space_group": "I4/mmm", "property": "orbital make-up of the electronic states", "method": {"name": "r²SCAN, with Löwdin's projections of the states", "program": "our DFT code", "known_error": "In our tests on 61 crystals, our DFT code and VASP agreed within 0.05 eV on a centre and 1 point on a share nine times in ten, but another choice of orbitals often changes a share by 10 to 60% of itself, and typically moves a centre by 0.1 eV, or by 0.3 for an early metal's d and 0.7 for a metal's p."}, "notes": ["Our DFT code projects the states on free atoms' orbitals, made orthogonal by Löwdin's method, and our own script averages over energy, so counts and shares are approximate.", "A shell's centre is the mean energy of the middle 80% of its filled states, over all its element's atoms, and its marks are the means around their 10% and 90% points. Its count includes its share of the bonds, so a formally empty shell has one too.", "Energies are from the Fermi level, and states are counted down to −17 eV. A shell may have gaps between its marks, so its centre is a mean and needn't be a level. Weight in a distant band can pull a mark far out, and the centre too.", "Densities of states are of both spins, and are converged to about 5%, except beside narrow peaks and in dips. Those at the Fermi level are averaged over about 0.1 eV, so beside a steep edge they take in its tail.", "The rest of the states lies in shells that aren't named, such as most elements' outer s, or in no orbital, as between the atoms. Most metals' empty p shells aren't projected on, so their neighbours' counts and shares take in part of that weight.", "The empty d shell of Ca is projected on for the shares, and not for the counts.", "The d shell of Ca is wide enough to take in part of the neighbours' states, so its weight at the Fermi level can be too high."], "caution": "The crystal's structure or ground state is in some doubt; see the notes after the results.", "values": {"filled_shells": {"P 3p": {"electrons_per_atom": 4.9, "centre_eV": -3.0, "lower_mark_eV": -4.7, "upper_mark_eV": -1.7}}, "states_at_the_fermi_level_per_eV_per_atom": 0.089, "mean_states_per_eV_per_atom_in_ranges_from_the_fermi_level": {"−1.5 to 0 eV": 0.21, "−0.3 to 0 eV": 0.099, "0 to 0.3 eV": 0.096, "0 to 1.5 eV": 0.25}, "shares_at_the_fermi_level_percent": {"Ca 3d": 37, "P 3p": 27, "the rest": 36}, "states_at_the_fermi_level_per_eV_per_atom_of_its_element": {"Ca 3d": 0.099, "P 3p": 0.072}}, "structure": {"cell": {"a": 4.127, "c": 14.946}, "sites": [["Ca", "4e", 0, 0, 0.1721], ["Mg", "4c", 0, 0.5, 0], ["P", "4e", 0, 0, 0.3714]], "relaxed_in": "r²SCAN", "starting_structure": "a calculated one from the Alexandria database"}, "ground_state": {"method": "r²SCAN", "program": "our DFT code", "energy_above_hull_meV_per_atom": 52, "magnetic_order": "none"}, "notes_on_the_results": {"notes": ["Within 1.5 eV of the Fermi level the density of states, per eV and atom and averaged over about 0.1 eV, is highest (0.42) at the upper end of that range. Within 1.5 eV of the Fermi level it is lowest (0.080) at +0.05 eV.", "The remaining notes are on the crystal's structure and ground state.", "The ground state's bands, in r²SCAN, touch or overlap only slightly, and that functional can close a real gap."]}, "run_times": {"this_property": ["Our DFT code, r²SCAN single point with density of states, 2 runs (6 atoms, 9×9×9 k-mesh, 17×17×17 k-mesh for the density of states): 10 to 11 s each on 16 vCPUs (AMD EPYC).", "Of these, the runs added for the analysis of the shells (methods run: r²SCAN) used 2.7 vCPU-minutes.", "Of these, the runs added for the analysis of the Fermi level (methods run: r²SCAN) used 2.9 vCPU-minutes.", "A calculation may also rest on runs that weren't added for it."]}}